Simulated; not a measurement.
{"property": "XPS core-level shifts at a defect", "host": "bixbyite Y₂O₃", "formula": "Y2O3", "space_group": "Ia-3", "defect": "Ge on a site of Y next to a vacancy of O", "symbol": "Ge_Y–v_O(+3)", "charge": 3, "series": ["Core-level shifts of Ge in bixbyite Y₂O₃", "Core-level shifts of the host's atoms around a guest on a site of Y next to a vacancy of O in bixbyite Y₂O₃"], "method": "Every value is calculated by DFT, and not measured, in the plane-wave PAW program VASP 6.6.1. The cell has 160 sites, on a lattice from r²SCAN in our DFT code, with one mean-value k-point, a cutoff of 410 eV, a finer grid for the density than usual and the PAW files Ge_d_GW, O and Y_sv. The start is the lowest state of this charge in an earlier search of many sites, shapes and spins, in r²SCAN and HSE06. Its relaxation is in the meta-GGA r²SCAN, as a closed shell. That state's bonds, charges and core levels are used to choose at most three atoms, within 5.5 Å of the defect. On that structure, r²SCAN, the screened hybrid HSE06 and the GGA PBEsol give each one's binding energy as the difference of two total energies (ΔSCF), without and with a whole core hole. Its electron leaves the cell, the valence electrons relax, and the atoms and the other core electrons are held. The hole has no spin, and there is no spin–orbit coupling. Such an energy holds a constant of the PAW file, so only its shift is given, from a reference in the same supercell. Our own code aligns each cell with the perfect one by its far atoms' core levels, and takes out the potential of a charged defect's images, as Kumagai and Oba's point charges (Phys. Rev. B 89, 195205) in the crystal's calculated static permittivity. Bader charges are from critic2, with the smooth valence density summed in the whole density's basins, so they can differ from all-electron ones. The warm-ups start from neutral atoms' density, which in a charged cell draws a harmless warning from VASP's mixer (BRMIX).", "definitions": "A positive shift is to a higher binding energy. It's that between two peaks of one sample, with one Fermi level, in the limit of few defects. A defect that moves the Fermi level also moves all the peaks together, which isn't counted. A charged defect's own potential is counted, with no screening by free carriers or by a nearby defect of the other sign. The initial-state part is from the Kohn–Sham core level in the ground state, and the screening part is the rest, which is negative where the electrons screen the hole better than at the reference. The final state is the one that an SCF with a closed shell reached, and there are no satellites, widths or intensities. Few atoms lie beside a dilute defect, so a shift doesn't show that its peak could be seen. A small v is a vacancy.", "lab_check": "This method missed its lab check, whose mark was a mean miss of 25%. On 36 shifts of a host's atom with one or two known bonds changed, r²SCAN's mean miss was 0.63 eV, or 56% of the measured shifts' mean size (59% in HSE06 and 52% in PBEsol). Of the 34 that were measured at 0.3 eV or more, it gave 33 the right sign and 1 almost no shift, but it gave the smaller shift of Si–H in silicon the wrong sign. All are lines of O, C, Si, Ge or As, so no metal's line was checked, and none was measured at a lone defect in a bulk crystal. They are of the same bond at a surface, at an interface or in a film, where its strain, screening and charge differ. Our shift was too large in 13 of the 14 where our defect was charged (mostly O–H), and too small in 15 of the 22 where it was neutral. On 6 shifts between two forms of a guest, mostly in heavily doped or implanted samples, r²SCAN's mean miss was 2.55 eV (89%), with every sign right. Most of that miss is from two shifts in SiO₂ between forms of opposite charge, which it made about 2.5 times too large.", "known_error": "In our tests in r²SCAN, a cell about twice as large moved 35 shifts at 16 charged defects by a mean 0.02 eV (1.5% of their mean size) and at most 0.08, and 12 shifts at 6 neutral ones by a mean 0.04 eV (6%) and at most 0.15, at a deep defect in silicon. A cutoff of 600 eV with harder PAW files for the light elements moved 20 shifts by a mean 0.01 eV (0.7%). Like atoms' core levels in the perfect cells differ by up to 0.04 eV, and mostly by under 0.01, so a shift of under 0.1 eV means little. Searching 61 defects again, with three times the random moves, found a lower state at 7 of their 183 stable charges (4%).", "lines": [{"line": "Ge 2p", "atom": "Ge1", "which": "the defect's own Ge", "neighbours_in_r²SCAN": "4 O at 1.79 to 1.84 Å", "Bader_charge_in_r²SCAN_e": 2.38, "against": "the line of Ge_Y(+1) in the same crystal", "shift_eV": {"r²SCAN": 0.5, "HSE06": 0.52, "PBEsol": 0.48}, "agreement_between_methods": "The three methods agree on the sign. They span 0.04 eV, or 8% of their mean size.", "parts_in_r²SCAN_eV": {"initial_state": 0.49, "screening": 0.01}, "alignment_and_images_included_in_r²SCAN_eV": 0.43, "reference_sites_in_r²SCAN": [{"neighbours": "4 O at 1.82 Å", "Bader_charge_e": 2.39}]}, {"line": "O 1s", "atom": "O3", "which": "the O whose bonds the defect changes most, or one of several such, which is on or near a site of its own, 1.8 Å from the nearest part of the defect", "neighbours_in_r²SCAN": "1 Ge at 1.81 Å and 3 Y at 2.37 to 2.72 Å", "Bader_charge_in_r²SCAN_e": -1.4, "against": "the line of O in the perfect crystal", "shift_eV": {"r²SCAN": 1.89, "HSE06": 1.95, "PBEsol": 1.74}, "agreement_between_methods": "The three methods agree on the sign. They span 0.21 eV, or 11% of their mean size.", "parts_in_r²SCAN_eV": {"initial_state": 1.94, "screening": -0.05}, "alignment_and_images_included_in_r²SCAN_eV": 0.64, "reference_sites_in_r²SCAN": [{"neighbours": "4 Y at 2.25 to 2.33 Å", "Bader_charge_e": -1.47}]}, {"line": "Y 3d", "atom": "Y7", "which": "the Y whose bonds the defect changes most, or one of several such, which is on or near a site of its own, 2.5 Å from the nearest part of the defect", "neighbours_in_r²SCAN": "5 O at 2.12 to 2.43 Å", "Bader_charge_in_r²SCAN_e": 2.17, "against": "the line of Y on the same kind of site in the perfect crystal", "shift_eV": {"r²SCAN": 1.16, "HSE06": 1.22, "PBEsol": 1.1}, "shift_from_the_mean_line_of_all_its_sites_eV": {"r²SCAN": 1.24, "HSE06": 1.3, "PBEsol": 1.18}, "agreement_between_methods": "The three methods agree on the sign. They span 0.12 eV, or 10% of their mean size.", "parts_in_r²SCAN_eV": {"initial_state": 1.22, "screening": -0.06}, "alignment_and_images_included_in_r²SCAN_eV": 0.63, "reference_sites_in_r²SCAN": [{"is_this_atom's": true, "share": 0.25, "neighbours": "6 O at 2.28 Å", "Bader_charge_e": 2.21, "shift_from_the_mean_eV": 0.08}, {"share": 0.75, "neighbours": "6 O at 2.25 to 2.33 Å", "Bader_charge_e": 2.2, "shift_from_the_mean_eV": -0.03}]}], "structure_in_r²SCAN": {"shape": "One Ge lies on a 6-fold site of Y, with 4 O at 1.79 to 1.84 Å. A 4-fold site of O is empty, 2.50 Å from the Ge. The site of Y that holds Ge is of kind 2 of 2, which has 6 O at 2.25 to 2.33 Å in the perfect crystal.", "largest_force_eV_per_Å": 0.04, "triplet_above_the_closed_shell_at_this_structure_and_k_point_eV": 3.66, "nearest_and_most_shifted_atoms": {"columns": "atom, x, y and z (Å from the defect's middle), Bader charge (e), and initial-state shift (eV; Ge 2p, O 1s and Y 3d) from its own site in the perfect crystal, or for one of the defect's own atoms from its reference", "rows": ["Ge1 0.760 0.771 -0.624 +2.38 +0.49", "O2 1.961 1.653 -1.623 -1.39 +1.88", "O3 -0.133 -0.472 -1.586 -1.40 +1.94", "O4 -0.139 1.710 0.643 -1.39 +1.91", "O5 1.852 -0.256 0.444 -1.41 +1.80", "Y6 -1.876 -1.989 -1.076 +2.15 +1.09", "Y7 -1.880 0.845 2.100 +2.17 +1.22", "Y8 1.007 -1.652 2.132 +2.18 +1.12", "O9 -0.799 2.310 -2.024 -1.43 +0.36", "O10 -0.397 -0.325 3.308 -1.48 +1.03", "O11 -2.717 -2.934 0.653 -1.47 +1.09", "O12 -3.149 -0.324 -1.807 -1.47 +0.77", "O13 -0.273 -3.184 3.045 -1.47 +0.76", "O14 -3.259 -0.595 3.018 -1.46 +0.85", "O15 -3.143 1.752 0.522 -1.47 +0.81", "Y16 0.808 3.061 -3.315 +2.21 +0.51"]}, "references": {"Ge_Y(+1)": "One Ge lies on a 6-fold site of Y, with 4 O at 1.82 Å. The site of Y that holds Ge is of kind 2 of 2, which has 6 O at 2.25 to 2.33 Å in the perfect crystal."}, "primitive_cell_Å": ["5.3045 5.3045 5.3045", "5.3045 -5.3045 -5.3045", "-5.3045 5.3045 -5.3045"], "supercell_matrix": [[-1, 1, 0], [0, -1, 1], [1, 2, 1]], "nearest_image_Å": 15}, "run_times": ["r²SCAN relaxation in VASP, with core levels and a triplet's single point, 2 runs (159 to 160 atoms): 1,400 to 2,325 s each on 16 vCPUs (AMD EPYC).", "r²SCAN relaxation of the perfect cell in VASP, with core levels (160 atoms): 748 s on 16 vCPUs (AMD EPYC).", "r²SCAN single point in VASP, and its Bader charges in critic2, 3 runs (159 to 160 atoms): 571 to 1,003 s each on 16 vCPUs (AMD EPYC).", "r²SCAN single points without a core hole and with each, in VASP, from a semilocal warm-up, 4 runs (159 to 160 atoms): 994 to 5,085 s each on 16 vCPUs (AMD EPYC, Intel Xeon).", "HSE06 single point without a core hole, in VASP, from a semilocal warm-up, 3 runs (159 to 160 atoms): 4,064 to 5,679 s each on 16 vCPUs (AMD EPYC, Intel Xeon).", "HSE06 single point with a core hole, in VASP, from a semilocal warm-up, 7 runs (159 to 160 atoms): 2,799 to 4,831 s each on 16 vCPUs (AMD EPYC, Intel Xeon).", "PBEsol single points without a core hole and with each, in VASP, from a semilocal warm-up, 4 runs (159 to 160 atoms): 345 to 1,502 s each on 16 vCPUs (AMD EPYC).", "PBEsol single point without a core hole, in VASP, from a semilocal warm-up (160 atoms): 372 s on 16 vCPUs (AMD EPYC)."]}